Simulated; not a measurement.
{"formula": "LaInAl", "space_group": "P-6m2", "property": "orbital make-up of the electronic states", "method": {"name": "r²SCAN, with Löwdin's projections of the states", "program": "our DFT code", "known_error": "In our tests on 61 crystals, our DFT code and VASP agreed within 0.05 eV on a centre and 1 point on a share nine times in ten, but another choice of orbitals often changes a share by 10 to 60% of itself, and typically moves a centre by 0.1 eV, or by 0.3 for an early metal's d and 0.7 for a metal's p."}, "notes": ["Our DFT code projects the states on free atoms' orbitals, made orthogonal by Löwdin's method, and our own script averages over energy, so counts and shares are approximate.", "A shell's centre is the mean energy of the middle 80% of its filled states, over all its element's atoms, and its marks are the means around their 10% and 90% points. Its count includes its share of the bonds, so a formally empty shell has one too.", "Energies are from the Fermi level, and states are counted down to −12 eV, or −17 for La 5d, In 5s, In 5p and Al 3p. A shell may have gaps between its marks, so its centre is a mean and needn't be a level. Weight in a distant band can pull a mark far out, and the centre too.", "Densities of states are of both spins, and are converged to about 5%, except beside narrow peaks and in dips. Those at the Fermi level are averaged over about 0.1 eV, so beside a steep edge they take in its tail.", "The rest of the states lies in shells that aren't named, such as most elements' outer s, or in no orbital, as between the atoms. Most metals' empty p shells aren't projected on, so their neighbours' counts and shares take in part of that weight.", "The d shell of La is wide enough to take in part of the neighbours' states, so its weight in the filled states and at the Fermi level can be too high.", "The f shell of La is empty in the free atom, so its count is mixed in from other states, and its weight in the filled states and at the Fermi level depends much on the projection.", "These states are calculated without spin–orbit coupling, which would split In 5p."], "caution": "The crystal's structure or ground state is in some doubt; see the notes after the results.", "values": {"filled_shells": {"La 5d": {"electrons_per_atom": 2.0, "centre_eV": -1.5, "lower_mark_eV": -5.6, "upper_mark_eV": -0.2}, "La 4f": {"electrons_per_atom": 0.1, "centre_eV": -1.28, "lower_mark_eV": -4.0, "upper_mark_eV": -0.2}, "In 5s": {"electrons_per_atom": 1.0, "centre_eV": -6.12, "lower_mark_eV": -7.5, "upper_mark_eV": -3.2}, "In 5p": {"electrons_per_atom": 2.3, "centre_eV": -2.03, "lower_mark_eV": -5.3, "upper_mark_eV": -0.5}, "Al 3p": {"electrons_per_atom": 2.2, "centre_eV": -2.07, "lower_mark_eV": -6.0, "upper_mark_eV": -0.5}}, "states_at_the_fermi_level_per_eV_per_atom": 0.5, "mean_states_per_eV_per_atom_in_ranges_from_the_fermi_level": {"−1.5 to 0 eV": 0.77, "−0.3 to 0 eV": 0.57, "0 to 0.3 eV": 0.48, "0 to 1.5 eV": 0.49}, "shares_at_the_fermi_level_percent": {"La 5d": 63, "Al 3p": 16, "In 5p": 14, "La 4f": 4, "In 5s": 1, "the rest": 4}, "states_at_the_fermi_level_per_eV_per_atom_of_its_element": {"La 5d": 0.94, "La 4f": 0.057, "In 5s": 0.011, "In 5p": 0.2, "Al 3p": 0.23}}, "structure": {"cell": {"a": 4.597, "c": 4.516}, "sites": [["La", "1a", 0, 0, 0], ["In", "1d", "1/3", "2/3", 0.5], ["Al", "1f", "2/3", "1/3", 0.5]], "relaxed_in": "r²SCAN", "starting_structure": "a calculated one from the Alexandria database"}, "ground_state": {"method": "r²SCAN", "program": "our DFT code", "energy_above_hull_meV_per_atom": 18, "magnetic_order": "none"}, "notes_on_the_results": {"notes": ["Within 1.5 eV of the Fermi level the density of states, per eV and atom and averaged over about 0.1 eV, is highest (1.46) at +1.45 eV. Within 1.5 eV of the Fermi level it is lowest (0.12) at +0.95 eV.", "The remaining notes are on the crystal's structure and ground state.", "The crystal's relaxation moved far from the starting structure."]}, "run_times": {"this_property": ["Our DFT code, r²SCAN single point with density of states (3 atoms, 648 k-points, 4,335-point k-mesh for the density of states): 27 s on 4 vCPUs (Intel Xeon)."]}}